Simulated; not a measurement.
{"formula": "KRhF6", "space_group": "R-3m", "property": "band gap", "method": {"name": "HSE06, without phonons or spin–orbit coupling", "program": "dft", "known_error": "In our one test on a magnet of a 4d or 5d metal HSE06's gap was about 2 eV wider than the measured one, and in 44 magnetic insulators of 3d metals it missed by 0.7 eV on average."}, "notes": ["Whether the gap is direct is judged in the zone of the magnetic cell, which is twice as large as the crystal's primitive cell and folds its bands.", "The remaining notes are on the crystal's structure and ground state.", "r²SCAN can choose the wrong magnetic order, or give one to a crystal that really has none."], "caution": "The crystal's structure or ground state is in some doubt; see the notes after the results.", "structure": {"cell": {"a": 7.515, "c": 7.233}, "sites": [["K", "3a", 0, 0, 0], ["Rh", "3b", 0, 0, 0.5], ["F", "18h", 0.1165, 0.8835, 0.6507]], "relaxed_in": "r²SCAN", "starting_structure": "a calculated one from the Alexandria database"}, "values": {"band_gap_eV": 2.05, "gap_type": "indirect", "least_direct_gap_eV": 2.09}, "ground_state": {"method": "r²SCAN", "program": "dft", "energy_above_hull_meV_per_atom": 0, "band_gap_eV": 0.38, "magnetic_order": "antiferromagnetic"}, "notes_on_the_results": {"notes": ["The remaining notes are on the crystal's structure and ground state.", "In its magnetic order, a distortion strains the crystal by up to 1.1%, which is averaged out in the structure that is given.", "The ground state leaves out spin–orbit coupling, which is strong on Rh, and can change or remove the moments, and with them the order and any gap."]}, "run_times": {"this_property": ["HSE06 single point with band energies (16 atoms, 45 k-points, bands at 10 k-points, spin-polarised): 46 s on 16 vCPUs (Intel Xeon)."]}}